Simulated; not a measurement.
{"formula": "Po", "space_group": "R-3m", "property": "relaxed structure and formation energy", "method": {"name": "r²SCAN+rVV10", "program": "dft", "known_error": "On elements in our tests, it missed measured volumes by 1.5% on average."}, "notes": ["The values with spin–orbit coupling rest on a further run, with no atom moved. All the others leave it out.", "The hull is built from a list of measured and predicted phases of these elements, in the same method. Most of those were relaxed by a learned potential and then loosely by DFT, which in a few left the potential's cell as it was.", "Without spin–orbit coupling, which lowers free atoms of Tl, Pb, Bi and Po, the cohesive energy is too high.", "The density takes Po's mass number as 209.", "The states at the Fermi level are averaged over about 0.1 eV.", "A real form can lie above another if it is made at high pressure or temperature. DFT can also misrank two forms, as r²SCAN puts rutile above anatase, and hcp Co above bcc.", "Polonium has no stable isotope, so this crystal is radioactive."], "caution": "Some of these results are doubtful; see the notes after them.", "structure": {"cell": {"a": 4.719, "c": 5.668}, "sites": [["Po", "3a", 0, 0, 0]], "relaxed_in": "r²SCAN+rVV10", "before_relaxation": {"source": "a measured one from the Crystallography Open Database", "space_group": "R-3m", "cell": {"a": 5.079, "c": 4.916}, "sites": [["Po", "3a", 0, 0, 0]]}}, "values": {"formation_energy_eV_per_atom": 0.001, "energy_above_hull_meV_per_atom": 24, "cohesive_energy_eV_per_atom": 2.44, "band_gap_eV": 0.0, "states_at_fermi_level_per_eV_per_atom": 0.56, "unenhanced_sommerfeld_coefficient_mJ_per_K2_per_mol_of_atoms": 1.31, "density_g_per_cm3": 9.52, "volume_Å3_per_atom": 36.44, "magnetic_order": "none", "formation_energy_with_spin_orbit_eV_per_atom": 0.001, "band_gap_with_spin_orbit_eV": 0.0, "states_at_fermi_level_with_spin_orbit_per_eV_per_atom": 0.57, "dimensions_of_bonding": 3, "is_polar": false, "nearest_neighbours_Å": {"Po–Po": 3.32}, "neighbours": {"Po": "6 Po at 3.32 Å [octahedron]"}}, "measured": ["Measured at an unlisted temperature: a = 5.079 Å and c = 4.916 Å (Beamer and Maxwell, Journal of Chemical Physics 17, 1293, 1949; COD 1537759). The relaxed volume is 0.5% smaller.", "The measured melting point is 527 K, for the crystal whose published structure has space group R-3m (quoted by Wikipedia).", "Measured: band gap 0 eV (β, simple rhombohedral, metallic, no gap).", "Measured on Po (Pm-3m): cohesive energy 145 kJ/mol (0 K).", "Measured on Po (Pm-3m): cohesive energy 144 kJ/mol.", "Measured on Po (Pm-3m): cohesive energy 142 kJ/mol, or 1.47 eV per atom (atomization enthalpy at 298 K).", "Measured: density 9.398 g/cm³ (beta).", "Measured: density 9.398 g/cm³ (β, 298 K).", "Measured: density 9.4 g/cm³ (β, simple rhombohedral).", "Measured: volume 36.61 Å³/atom (diffraction)."], "notes_on_the_results": {"notes": ["DFT reaches this structure both by itself and after a learned potential has taken the relaxation's first steps. No distortion of lower symmetry was looked for, except any that an order of spins or orbitals brings, so the crystal may be unstable against one.", "The crystal's relaxation moved far from the starting structure.", "Its cell's c ends 15% longer than in the measured structure from which it began, which is beyond the usual error.", "The crystal's structure is within 0.1 Å of space group Pm-3m.", "The formation energy is relative to simple cubic Po.", "The crystal lies 24 meV per atom above another structure of this formula, one built by analogy with a form of Te, in space group P3_221. That structure has a formation energy of −0.024 eV per atom and 37.5 Å³ per atom, and is listed with 3 atoms in its primitive cell. On its own mesh of k-points, that structure's gap is zero in r²SCAN+rVV10.", "This formula's usual form at room temperature is the crystal's own structure, though that isn't the lowest in this calculation.", "No moments survive from a start with parallel spins."]}, "run_times": {"relaxation_and_ground_state": ["r²SCAN+rVV10 single point, 2 runs (1 atom, spin-polarised): 5 s (7×7×7 k-mesh) and 8 s (250 k-points) on 4 vCPUs (Intel Xeon).", "r²SCAN+rVV10 relaxation, unconverged (1 atom, 2,916 k-points, 31 steps): 2.5 min on 16 vCPUs (Intel Xeon).", "r²SCAN+rVV10 relaxation, unconverged (1 atom, 6,912 k-points, 30 steps): 73 s on one H100 GPU.", "r²SCAN+rVV10 relaxation, 2 runs (1 atom, 2 steps): 4 s (2,916 k-points) and 6 s (6,912 k-points) on one H100 GPU.", "r²SCAN+rVV10 relaxation, 3 runs (1 atom, 1,024 k-points): from 7 s (2 steps) to 87 s (28 steps) on 4 vCPUs (Intel Xeon), summing to 2.3 min.", "r²SCAN+rVV10 single point with band energies (1 atom, 1,372 k-points, bands at 568 k-points): 4 s on 4 vCPUs (AMD EPYC 9R45).", "r²SCAN+rVV10 single point with density of states (1 atom, 4,000 k-points): 7 s on 4 vCPUs (Intel Xeon 6975P-C).", "r²SCAN+rVV10+SOC single point with density of states (1 atom, 4,000 k-points): 18 s on 16 vCPUs (Intel Xeon).", "Together these used 56 vCPU-minutes and 83 s of an H100."]}}